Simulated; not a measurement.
{"formula": "TiMn4Pd15", "space_group": "P4/mmm", "property": "relaxed structure and formation energy", "method": {"name": "r²SCAN", "program": "dft", "known_error": "On magnetic metals in our tests, it missed measured formation enthalpies by 0.08 eV per atom and volumes by 2% on average. Its competing phases and elements may have used any of our builds. Put on one zero, their energies agreed within 0.13 meV per atom in nine of ten, but about one magnetic run in fifty ended in another state."}, "notes": ["A learned potential took the relaxation's first steps, and DFT finished it. No distortion of lower symmetry was looked for, except any that an order of spins or orbitals brings, so the crystal may be unstable against one.", "The hull is built from a list of measured and predicted phases of these elements, in the same method. Most of those were relaxed by a learned potential and then loosely by DFT, which in a few left the potential's cell as it was.", "In our tests the cohesive energies of 22 transition metals missed by 0.4 eV per atom on average, and a compound carries its elements' errors in proportion.", "The states at the Fermi level are averaged over about 0.1 eV.", "A label such as Mn1 counts that element's sites, in the structure's order.", "The formation energy is relative to ω-Ti (lower in r²SCAN than its usual form), antiferromagnetic δ-Mn (lower in r²SCAN than its usual form) and fcc Pd (ferromagnetic in r²SCAN, unlike the real metal; the moments lower that metal by about 10 meV per Pd atom).", "Our list of phases has no other structure of this formula, so none was compared.", "r²SCAN can give a metal moments that are too large, or that the real one lacks, and can choose the wrong order."], "structure": {"cell": {"a": 3.902, "c": 19.489}, "sites": [["Ti", "1a", 0, 0, 0], ["Mn", "2g", 0, 0, 0.2006], ["Mn", "2g", 0, 0, 0.3994], ["Pd", "1c", 0.5, 0.5, 0], ["Pd", "2e", 0, 0.5, 0.5], ["Pd", "2h", 0.5, 0.5, 0.1989], ["Pd", "2h", 0.5, 0.5, 0.4002], ["Pd", "4i", 0, 0.5, 0.0979], ["Pd", "4i", 0, 0.5, 0.2999]], "relaxed_in": "r²SCAN", "before_relaxation": {"source": "a guess, made by putting other elements into another crystal's structure, and relaxing or resizing it with learned potentials", "space_group": "P4/mmm", "cell": {"a": 3.908, "c": 19.526}, "sites": [["Ti", "1a", 0, 0, 0], ["Mn", "2g", 0, 0, 0.1995], ["Mn", "2g", 0, 0, 0.3994], ["Pd", "1c", 0.5, 0.5, 0], ["Pd", "2e", 0, 0.5, 0.5], ["Pd", "2h", 0.5, 0.5, 0.1984], ["Pd", "2h", 0.5, 0.5, 0.3998], ["Pd", "4i", 0, 0.5, 0.0975], ["Pd", "4i", 0, 0.5, 0.2993]]}}, "values": {"formation_energy_eV_per_atom": -0.425, "energy_above_hull_meV_per_atom": 3, "cohesive_energy_eV_per_atom": 4.38, "band_gap_eV": 0.0, "states_at_fermi_level_per_eV_per_atom": 0.68, "unenhanced_sommerfeld_coefficient_mJ_per_K2_per_mol_of_atoms": 1.61, "density_g_per_cm3": 10.43, "volume_Å3_per_atom": 14.84, "magnetic_order": "antiferromagnetic", "kind_of_order_is_decided_in_this_method": true, "net_moment_μB_per_formula_unit": 0.0, "dimensions_of_bonding": 3, "is_polar": false, "nearest_neighbours_Å": {"Pd–Pd": 2.73, "Ti–Pd": 2.73, "Mn–Pd": 2.75}, "neighbours": {"Ti": "12 Pd (8 at 2.73 and 4 at 2.76 Å) [cuboctahedron]", "Mn1 and Mn2": "12 Pd at 2.75 to 2.80 Å [cuboctahedron]", "Pd1": "8 Pd at 2.73 Å and 4 Ti at 2.76 Å [cuboctahedron]", "Pd2, Pd3, Pd4 and Pd6": "8 Pd at 2.75 to 2.77 Å and 4 Mn at 2.75 to 2.77 Å [cuboctahedron]", "Pd5": "2 Ti at 2.73 Å, 8 Pd (2 at 2.73, 4 at 2.76 and 2 at 2.77 Å) and 2 Mn at 2.80 Å [cuboctahedron]"}, "shortest_distances_of_other_pairs_Å": {"Mn–Mn": 3.87, "Ti–Ti": 3.9, "Ti–Mn": 3.91}, "lowest_mixture_of_other_formulas": [{"formula": "MnPd3", "space_group": "I4/mmm", "share_of_atoms": 0.6, "formation_energy_eV_per_atom": -0.364, "structure_is_from": "the Materials Project"}, {"formula": "TiMnPd6", "space_group": "P4/mmm", "share_of_atoms": 0.4, "formation_energy_eV_per_atom": -0.525, "structure_is_from": "Alexandria"}], "energy_above_that_mixture_meV_per_atom": 3}, "notes_on_the_results": {"notes": ["The relaxed crystal is itself among the listed phases, one built by analogy with a form of TiMn₄Ni₁₅."]}, "run_times": {"relaxation_and_ground_state": ["The learned potential PET-OMat, first guess at the structure, which DFT may not use (20 atoms): 8 s on 4 vCPUs (Intel Xeon).", "r²SCAN single point (20 atoms, 32 k-points, spin-polarised): 12 s on 4 vCPUs (AMD EPYC).", "r²SCAN single point, 33 runs (spin-polarised): from 10 s (20 atoms, 144 k-points, light settings) to 3.5 min (80 atoms, 64 k-points, light settings) on 16 vCPUs, summing to 23 min.", "r²SCAN relaxation (20 atoms, 128 k-points, spin-polarised, 4 steps): 16 s on 16 vCPUs (AMD EPYC).", "r²SCAN single point with band energies (20 atoms, 864 k-points, bands at 111 k-points, spin-polarised): 98 s on 16 vCPUs (AMD EPYC).", "Together these used 6.6 vCPU-hours."]}}